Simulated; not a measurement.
{"formula": "BiOCl", "space_group": "P4/nmm", "property": "relaxed structure and ground state", "method": {"name": "MS2", "program": "VASP 6.6.1", "in_general": "The crystal is relaxed with density functional theory in VASP, a plane-wave PAW code, using MS2, a meta-GGA functional, with spin. DFT starts from a learned potential's guess (PET-MAD or PET-OMat) where that lies near the starting structure, and from the starting structure too where the guess goes far. A few collinear magnetic orders are tried wherever a moment survives, and the relaxation keeps the starting symmetry unless such an order lowers it. All this is at 0 K, for perfectly ordered crystals, without zero-point energy, spin–orbit coupling, a Hubbard U or long-range dispersion forces. VASP gives the energies, forces and stresses, and our own optimiser moves the atoms and the cell, with the stress corrected for the finite cutoff. In our tests, runs on one structure settled in states up to 0.17 eV per atom apart, and volumes were up to 8% too small.", "caveats": ["Spin–orbit coupling, which is left out, may narrow this gap. In our tests on 266 insulators with bismuth, pooled over methods from PBE and r²SCAN to hybrids and G₀W₀, it took 0.45 eV off the gap in the median, and up to 1.7."]}, "values": {"volume_Å3_per_atom": 18.98, "density_g_per_cm3": 7.59, "formation_energy_eV_per_atom": -1.307, "band_gap_eV": 2.71, "least_direct_gap_eV": 3.21, "magnetic_order": "none"}, "structure": {"origin_choice": 2, "cell": {"a": 3.881, "c": 7.56}, "sites": [["Bi", "2c", 0.25, 0.25, 0.1665], ["O", "2a", 0.75, 0.25, 0], ["Cl", "2c", 0.25, 0.25, 0.656]], "relaxed_in": "MS2", "starting_structure": "a measured one from the Crystallography Open Database", "before_relaxation": {"space_group": "P4/nmm", "origin_choice": 2, "cell": {"a": 3.886, "c": 7.349}, "sites": [["Bi", "2c", 0.25, 0.25, 0.171], ["O", "2a", 0.75, 0.25, 0], ["Cl", "2c", 0.25, 0.25, 0.6472]]}}, "measured": ["Measured at an unlisted temperature: a = 3.886 Å and c = 7.349 Å (Biswas et al., Crystal Growth & Design, 2013; COD 4509949). The relaxed volume is 2.6% larger. In the measured cell, the relaxed fractional coordinates put every atom within 0.07 Å of its measured place."], "notes_on_the_results": {"notes": ["Relaxed BiOCl: space group P4/nmm, 6 atoms in the primitive cell, 18.98 Å³ per atom, 7.59 g/cm³", "Neighbours: Bi has 4 O at 2.31 Å and 4 Cl at 3.06 Å. O has 4 Bi at 2.31 Å. Cl has 4 Bi at 3.06 Å. The shortest Bi–Bi distance is 3.72 Å.", "The strongest bonds, judged by their lengths, form layers, and the shortest contact between those is Cl–Cl at 3.62 Å.", "Formation energy: −1.307 eV per atom, from rhombohedral Bi (space group R-3m), O₂ molecules and Cl₂ molecules.", "Magnetism: no moments survive from a start with parallel spins.", "Band gap (MS2): 2.71 eV, indirect, from a point near k = (0.43, 0, 0.5) to Z. The least direct gap is 3.21 eV, at Z. Spin–orbit coupling, which is left out, may narrow this gap. In our tests on 266 insulators with bismuth, pooled over methods from PBE and r²SCAN to hybrids and G₀W₀, it took 0.45 eV off the gap in the median, and up to 1.7. Here k is in the reciprocal axes of the conventional cell."]}, "run_times": {"this_calculation": ["VASP, MS2 single point (6 atoms, 75 k-points, spin-polarised, light settings): 79 s on 4 vCPUs (AMD EPYC).", "The learned potential PET-OMat, finite-difference Hessian to precondition DFT's relaxation, 2 runs (6 atoms): 9 to 10 s each on 4 vCPUs (AMD EPYC).", "VASP, MS2 relaxation, 2 runs (6 atoms): 3.1 min (75 k-points, 5 steps) and 3.4 min (192 k-points, 3 steps) on 4 vCPUs (AMD EPYC).", "VASP, MS2 single point with band energies (6 atoms, 72 k-points, bands at 146 k-points): 5.2 min on 4 vCPUs (AMD EPYC).", "Together these used 53 vCPU-minutes."]}}